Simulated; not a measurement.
{"formula": "Ti2CuZn3", "space_group": "Fmmm", "property": "electric field gradients and quadrupole couplings", "method": {"name": "r²SCAN", "program": "dft", "known_error": "In our tests on 74 crystals, none a known magnet or with a U, 83 quadrupole couplings lay typically 10% from the measured ones, but small ones can be far off, and in four salts with nearly degenerate d orbitals Fe's Mössbauer splittings were mostly 1.6 to 3 times too large."}, "notes": ["The gradients are for atoms at rest. Vzz is the tensor's principal value of largest size. A coupling is the size of eQVzz/h, for the isotope's tabulated quadrupole moment Q (Stone, IAEA, INDC(NDS)-0833, 2021). A site's number counts its element's sites in the structure's order.", "The gradients are those of the magnetic state, whose order, uneven filling of the orbitals or slight distortion can give a site a gradient or an asymmetry that the structure's symmetry forbids. Where it makes a site's atoms differ, the largest is given. An NQR line leaves out the hyperfine field of that order, which would split it.", "The remaining notes are on the crystal's structure and ground state.", "r²SCAN can give a metal moments that are too large, or that the real one lacks, and can choose the wrong order."], "caution": "The crystal's structure or ground state is in some doubt; see the notes after the results.", "structure": {"cell": {"a": 5.666, "b": 8.436, "c": 14.601}, "sites": [["Ti", "8f", 0.25, 0.25, 0.25], ["Ti", "8g", 0.2454, 0, 0], ["Cu", "8i", 0, 0, 0.1666], ["Zn", "8i", 0, 0, 0.3321], ["Zn", "16m", 0, 0.2488, 0.084]], "relaxed_in": "r²SCAN", "starting_structure": "a calculated one from the Alexandria database"}, "values": {"sites": {"Ti1": {"Vzz_1e21_V_per_m2": -6.68, "asymmetry": 0.12, "isotope": "49Ti", "quadrupole_coupling_size_MHz": 39.9, "highest_NQR_line_MHz": 8.54}, "Ti2": {"Vzz_1e21_V_per_m2": -6.56, "asymmetry": 0.12, "isotope": "49Ti", "quadrupole_coupling_size_MHz": 39.2, "highest_NQR_line_MHz": 8.38}, "Cu": {"Vzz_1e21_V_per_m2": 3.82, "asymmetry": 0.03, "Vzz_axis": "along a", "isotope": "63Cu", "quadrupole_coupling_size_MHz": 20.3, "highest_NQR_line_MHz": 10.2}, "Zn1": {"Vzz_1e21_V_per_m2": 6.23, "asymmetry": 0.23, "isotope": "67Zn", "quadrupole_coupling_size_MHz": 18.4, "highest_NQR_line_MHz": 5.46}, "Zn2": {"Vzz_1e21_V_per_m2": 6.13, "asymmetry": 0.22, "isotope": "67Zn", "quadrupole_coupling_size_MHz": 18.1, "highest_NQR_line_MHz": 5.37}}}, "ground_state": {"method": "r²SCAN", "program": "dft", "energy_above_hull_meV_per_atom": 54, "magnetic_order": "ferromagnetic", "kind_of_order_is_decided_in_this_method": false}, "notes_on_the_results": {"notes": ["By Löwdin's projections, Cu's d orbitals hold 9.71 electrons, and dxy + dx²−y² − (dxz + dyz)/2 − dz² is −0.04, with z along the axis of Vzz. These counts move charge from anions to cations, so they compare only between sites with like neighbours, and to about 0.03 electron. A positive imbalance makes Vzz more positive, but uneven p orbitals, which aren't counted, often outweigh it.", "At Ti1, Ti2, Zn1 and Zn2, a coarser mesh of k-points may change the gradient by up to a quarter, or by 0.04 × 10²¹ V/m² where it is small.", "The remaining notes are on the crystal's structure and ground state.", "The magnetic order is undecided, since the lowest states are too close to rank with confidence."]}, "run_times": {"this_property": ["r²SCAN single point with electric field gradients, 2 runs (12 atoms, spin-polarised): 70 s (600 k-points) and 75 s (1,152 k-points) on 16 vCPUs (Intel Xeon).", "r²SCAN single point (12 atoms, 600 k-points, spin-polarised): 34 s on 16 vCPUs (AMD EPYC).", "Together these used 48 vCPU-minutes."]}}